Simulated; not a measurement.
{"formula": "ZnGa5Al4", "space_group": "I4", "property": "electric field gradients and quadrupole couplings", "method": {"name": "r²SCAN", "program": "dft", "known_error": "In our tests on 74 crystals, 83 quadrupole couplings of various elements lay typically 10% from the measured ones, and within 25% four times in five, though small ones can be far off."}, "notes": ["The gradients are for atoms at rest. Vzz is the tensor's principal value of largest size. A coupling is the size of eQVzz/h, for the isotope's tabulated quadrupole moment Q (Stone, IAEA, INDC(NDS)-0833, 2021). A site's number counts its element's sites in the structure's order."], "caution": "Some of these results are doubtful; see the notes after them.", "values": {"sites": {"Zn": {"Vzz_1e21_V_per_m2": 0.84, "asymmetry": 0.0, "isotope": "67Zn", "quadrupole_coupling_size_MHz": 2.48, "highest_NQR_line_MHz": 0.743}, "Ga1": {"Vzz_1e21_V_per_m2": 1.03, "asymmetry": 0.0, "isotope": "69Ga", "quadrupole_coupling_size_MHz": 4.27, "highest_NQR_line_MHz": 2.14}, "Ga2": {"Vzz_1e21_V_per_m2": -3.95, "asymmetry": 0.53, "isotope": "69Ga", "quadrupole_coupling_size_MHz": 16.3, "highest_NQR_line_MHz": 8.54}, "Al": {"Vzz_1e21_V_per_m2": -1.4, "asymmetry": 0.54, "Vzz_axis": "at right angles to c (towards a neighbouring Ga)", "isotope": "27Al", "quadrupole_coupling_size_MHz": 4.97, "highest_NQR_line_MHz": 1.42}}}, "structure": {"cell": {"a": 7.986, "c": 5.627}, "sites": [["Zn", "2a", 0, 0, 0], ["Ga", "2a", 0, 0, 0.4493], ["Ga", "8c", 0.0641, 0.2982, 0.2205], ["Al", "8c", 0.0899, 0.2523, 0.7272]], "relaxed_in": "r²SCAN", "starting_structure": "a calculated one from the Alexandria database"}, "ground_state": {"method": "r²SCAN", "program": "dft", "energy_above_hull_meV_per_atom": 141, "magnetic_order": "none"}, "notes_on_the_results": {"notes": ["By Löwdin's projections, Al's p orbital along the axis of Vzz holds 0.73 electrons, and the two across it 0.63 each on average. These counts move charge from anions to cations, so they compare only between sites with like neighbours, and to about 0.03 electron. In our tests an imbalance of under 0.2 electron followed the gradient poorly.", "At Zn, Ga1 and Ga2, a coarser mesh of k-points may change the gradient by up to a quarter, or by 0.04 × 10²¹ V/m² where it is small."]}, "run_times": {"this_property": ["r²SCAN single point with electric field gradients, 2 runs (10 atoms): 25 s (1,215 k-points) and 51 s (2,592 k-points) on 16 vCPUs (Intel Xeon).", "r²SCAN single point (10 atoms, 500 k-points): 52 s on 4 vCPUs (Intel Xeon).", "Together these used 24 vCPU-minutes."]}}